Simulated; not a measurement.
{"formula": "Y6Pd5Ga", "space_group": "Cmmm", "property": "plasma frequency and Fermi velocity", "method": {"name": "r²SCAN", "program": "The DFT code and BoltzTraP2 26.3.1", "known_error": "In our tests on 28 metals, its plasma frequencies missed the measured ones by 13% in the median and were mostly too high, most of all in the magnets Fe and FeSn, at 1.7 and 2.6 times the measured."}, "notes": ["BoltzTraP2 interpolated the bands from 2443 irreducible k-points. The sums over the Fermi surface are at 300 K, without spin–orbit coupling. The plasma frequency is Drude's, unscreened. All electrons are taken to have one mean free path λ, which isn't calculated. Correlations that make electrons heavier are left out."], "structure": {"cell": {"a": 4.98, "b": 14.958, "c": 6.991}, "sites": [["Y", "4k", 0, 0, 0.2443], ["Y", "8n", 0, 0.3315, 0.25], ["Pd", "2b", 0.5, 0, 0], ["Pd", "4i", 0, 0.1685, 0], ["Pd", "4j", 0, 0.1572, 0.5], ["Ga", "2c", 0.5, 0, 0.5]], "relaxed_in": "r²SCAN", "starting_structure": "a calculated one from the Alexandria database"}, "values": {"plasma_frequency_eV": 4.14, "rms_fermi_velocity_1e5_m_per_s": 4.71, "resistivity_times_mean_free_path_1e-16_ohm_m2": 14.4, "lowest_plasma_frequency_eV": 3.79, "highest_plasma_frequency_eV": 4.32, "resistivity_times_mean_free_path_along_best_axis_1e-16_ohm_m2": 12.7, "resistivity_times_mean_free_path_along_worst_axis_1e-16_ohm_m2": 17.3}, "ground_state": {"method": "r²SCAN", "program": "dft", "energy_above_hull_meV_per_atom": 55, "magnetic_order": "none"}, "notes_on_the_results": {"notes": ["The plasma frequency is 4.32 eV along a, 4.30 along c and 3.79 along b, with a root mean square of 4.14. On their own k-mesh, these sums have 0.64 states per eV and atom at the Fermi level.", "The resistivity times λ is 12.7 × 10⁻¹⁶ Ω m² along a, 13.9 along c and 17.3 along b, with a harmonic mean of 14.4."]}, "run_times": {"this_property": ["r²SCAN single point with band energies, 11 runs (12 atoms, 162 k-points): from 13 s (bands at 168 k-points) to 57 s (bands at 814 k-points) on 16 vCPUs, summing to 5.3 min.", "BoltzTraP2, band interpolation and Boltzmann transport, 5 runs (12 atoms, 8 bands): from 3 s (70 irreducible k-points) to 39 s (2,443 irreducible k-points) on 4 vCPUs (AMD EPYC), summing to 60 s.", "Together these used 89 vCPU-minutes."]}}